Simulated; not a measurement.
{"title": "The residual resistivity of Al3Sc (L12) with Mg on sites of Al, 2.9 for each 100 of all its sites, which is 4% of its Al sites", "composition, at.%": {"Sc": 25.0, "Al": 72.1, "Mg": 2.9}, "the perfect crystal": "Al3Sc (L12), Pm-3m (221)", "series": ["The residual resistivity of Al3Sc (L12) with Mg on sites of Al", "The residual resistivity of Al3Sc (L12) with defects, about 3 for each 100 of all the crystal's sites", "The residual resistivity of aluminides with Mg on sites of Al, about 3 for each 100 of all the crystal's sites"], "method": "The Kubo–Greenwood formula, summed by our own script on the levels and velocities of plane-wave PAW DFT in VASP 6.6.1, in r²SCAN, PBEsol and LDA, all on structures that PBEsol relaxed at 400 eV on 2×2×2 k-points. Each method has one self-consistent run on each cell, on 8 other inequivalent k-points, at 400 eV, with a Gaussian smearing of 0.1 eV and the PBE PAW datasets Mg, Al and Sc_sv. The runs have no spin, and no moments were tried. A periodic cell conducts perfectly by itself, so each one's conductivity, as a mean over directions, was summed with an added scattering rate η of 0.1 to 0.5 eV (a Lorentzian's half width), and fitted to 1/(ρ + aη) + cη. The result is the cells' mean ρ, and the extrapolation is our own. The atoms are at rest, so it leaves out phonons, as well as grain boundaries, surfaces, spin–orbit coupling and localisation beyond the cell.", "structures found by": "Three supercells of different shapes each had 52 Sc and 156 Al sites. In each, 6 random Al atoms were replaced by Mg. Each cell was shaken and relaxed on the learned potential PET-MAD, and PBEsol then relaxed its atoms and its cell. The disorder is frozen in, and wasn't annealed. We didn't calculate whether the crystal would hold so much, or would hold it in this form, so a real film may instead have other defects, clusters or a second phase.", "our tests": "We compared about 680 of our results with about 3 defects for each 100 sites, in PBEsol, with the dilute limit by another method and program, which they needn't match exactly. In hosts with ample carriers, about 530 defects with no spin gave a median of 0.99 times that limit, with four fifths between 0.78 and 1.22 times, and all between 0.3 and 2.5. Another 70 weak scatterers, whose limit is under 5 µΩ·cm, gave 0.8 to 2.3 times, and 34 that were run with spin 0.2 to 1.9. In semimetals and other hosts with few carriers, 46 gave 0.1 to 3.3 times. That leaves out the cases that we call unresolved and ten whose guests lay in another place, and no larger amount was compared. The functionals share these errors, so their spread is no bound on them.", "lab check": "This method narrowly passed its lab check on crystals. r²SCAN (or PBEsol, for three with moments) was off by a factor of 1.32 on average, where our limit for passing is 1.35, against the measured residual resistivities of 21 crystals with 2 to 26% of vacancies or solutes. It gave 0.6 to 1.3 times the measured value, but 3.5 times for one nitride whose perfect crystal is unstable. It put in the right order all ten pairs that differ only in amount, and whose measured values differ by over 20%. None had interstitials or exchanged atoms, and none was of NiAl, TiN, Ru, Mo, Rh or Ir.", "doubts": ["Some of these results are doubtful; see the notes after them."], "results": {"r²SCAN": {"the residual resistivity, in µΩ·cm": 4.0, "the same from each cell alone, µΩ·cm": [3.7, 4.2, 4.0], "the same from η of 0.2 to 0.6 eV, µΩ·cm": 5.1, "the same for the perfect crystal, which should give zero, µΩ·cm": 0.2, "states at the Fermi level, per eV and atom": 0.3, "the perfect crystal's states there": 0.29}, "PBEsol": {"the residual resistivity, in µΩ·cm": 4.0, "the same from each cell alone, µΩ·cm": [3.9, 4.2, 4.0], "the same from η of 0.2 to 0.6 eV, µΩ·cm": 5.4, "the same for the perfect crystal, which should give zero, µΩ·cm": 0.3, "states at the Fermi level, per eV and atom": 0.33, "the perfect crystal's states there": 0.31}, "LDA": {"the residual resistivity, in µΩ·cm": 4.0, "the same from each cell alone, µΩ·cm": [3.9, 4.2, 4.1], "the same from η of 0.2 to 0.6 eV, µΩ·cm": 5.4, "the same for the perfect crystal, which should give zero, µΩ·cm": 0.3, "states at the Fermi level, per eV and atom": 0.32, "the perfect crystal's states there": 0.31}}, "the methods' range, as % of their mean": 0, "the resistivity over the number of defects for each 100 of all the sites, µΩ·cm": {"r²SCAN": 1.4, "PBEsol": 1.4, "LDA": 1.4}, "each element's rough share of the states at the Fermi level within the atoms' spheres, in r²SCAN, %": {"Sc": 72, "Al": 27, "Mg": 1}, "the relaxed cells, in PBEsol": {"density, g/cm³": 3.06, "the perfect crystal's density, g/cm³": 3.09, "swelling over the perfect crystal with as many sites, % by volume (unsure by 0.5 points or more)": 0.7, "the largest principal strain of any cell against the perfect crystal, at equal volumes, % (unsure by up to 2 points)": 0.1, "rms move of the atoms from their sites, Å": 0.03, "shortest and typical distance from an atom of the first element to the nearest of the second, Å": {"Mg–Mg": [2.91, 5.2], "Mg–Sc": [2.91, 2.94], "Mg–Al": [2.87, 2.89], "Sc–Sc": [3.99, 4.04], "Sc–Al": [2.83, 2.87], "Al–Al": [2.84, 2.87]}}, "the first cell": {"vectors, Å": [[0.0, 8.177, -12.254], [0.001, 12.265, 8.169], [16.346, 0.001, 0.0]], "atoms, Å": [["Mg", 2.05, 10.21, 0.01], ["Mg", 16.33, 14.33, -2.05], ["Mg", 2.05, 14.31, -4.11], ["Mg", 10.22, 10.22, 0.0], ["Mg", 14.29, 10.21, 0.03], ["Mg", 14.3, 10.23, 4.06], ["Al", 16.34, 10.22, -10.21], ["Al", 2.05, 8.18, -10.21], ["Al", 2.05, 2.04, 0.0], ["Al", 0.0, 6.11, -2.05], ["Al", 2.05, 4.09, -2.04], ["Al", 2.05, 6.13, -4.08], ["Al", 0.01, 6.1, 2.05], ["Al", 2.05, 4.08, 2.05], ["Al", 2.06, 6.12, 0.0], ["Al", 16.34, 10.2, -6.15], ["Al", 2.05, 8.18, -6.13], ["Al", 2.04, 10.21, -8.17], ["Al", 16.34, 10.21, -2.03], ["Al", 2.06, 8.14, -2.04], ["Al", 2.05, 10.21, -4.08], ["Al", 0.03, 10.2, 2.06], ["Al", 2.06, 8.14, 2.05], ["Al", 0.02, 10.25, 6.1], ["Al", 2.06, 16.39, -6.13], ["Al", 2.05, 10.23, 4.08], ["Al", 16.33, 14.3, -6.11], ["Al", 2.05, 12.23, -6.13], ["Al", 2.06, 14.29, -8.16], ["Al", 2.05, 12.25, -2.05], ["Al", 0.01, 14.34, 2.04], ["Al", 2.07, 12.29, 2.04], ["Al", 2.06, 14.32, 0.01], ["Al", 0.01, 2.05, -2.04], ["Al", 2.05, 12.28, 6.13], ["Al", 2.07, 14.33, 4.09], ["Al", 16.34, 18.41, -2.04], ["Al", 2.05, 16.4, -2.05], ["Al", 2.05, 18.41, -4.09], ["Al", 16.34, 6.15, -6.11], ["Al", 2.06, 4.1, -6.12], ["Al", 2.05, 6.14, -8.17], ["Al", 4.09, 10.22, -10.21], ["Al", 6.13, 8.18, -10.21], ["Al", 6.13, 2.04, 0.0], ["Al", 4.09, 6.12, -2.05], ["Al", 6.13, 4.08, -2.04], ["Al", 6.13, 6.13, -4.09], ["Al", 4.1, 6.11, 2.05], ["Al", 6.13, 4.08, 2.05], ["Al", 6.13, 6.1, 0.0], ["Al", 4.09, 10.21, -6.13], ["Al", 6.14, 8.17, -6.13], ["Al", 6.13, 10.21, -8.17], ["Al", 4.11, 10.21, -2.04], ["Al", 6.13, 8.16, -2.06], ["Al", 6.14, 10.21, -4.08], ["Al", 4.11, 10.22, 2.05], ["Al", 6.13, 8.16, 2.06], ["Al", 6.13, 10.22, 0.0], ["Al", 4.1, 10.24, 6.12], ["Al", 6.14, 16.36, -6.13], ["Al", 6.14, 10.22, 4.08], ["Al", 4.12, 14.31, -6.13], ["Al", 6.14, 12.26, -6.13], ["Al", 6.13, 14.3, -8.16], ["Al", 4.11, 14.32, -2.05], ["Al", 6.14, 12.27, -2.05], ["Al", 6.13, 14.31, -4.09], ["Al", 4.1, 14.33, 2.05], ["Al", 6.13, 12.28, 2.06], ["Al", 6.13, 14.34, 0.0], ["Al", 4.09, 2.05, -2.04], ["Al", 6.14, 12.27, 6.13], ["Al", 6.13, 14.31, 4.09], ["Al", 4.09, 18.41, -2.04], ["Al", 6.14, 16.37, -2.04], ["Al", 6.15, 18.42, -4.09], ["Al", 4.09, 6.14, -6.13], ["Al", 6.13, 4.1, -6.13], ["Al", 6.13, 6.14, -8.17], ["Al", 8.17, 10.22, -10.21], ["Al", 10.21, 8.18, -10.21], ["Al", 10.21, 2.05, 0.0], ["Al", 8.17, 6.12, -2.05], ["Al", 10.21, 4.09, -2.04], ["Al", 10.21, 6.13, -4.09], ["Al", 8.16, 6.11, 2.05], ["Al", 10.21, 4.07, 2.05], ["Al", 10.2, 6.12, 0.0], ["Al", 8.18, 10.21, -6.13], ["Al", 10.21, 8.18, -6.13], ["Al", 10.21, 10.22, -8.17], ["Al", 8.16, 10.22, -2.05], ["Al", 10.2, 8.15, -2.04], ["Al", 10.21, 10.22, -4.07], ["Al", 8.15, 10.22, 2.05], ["Al", 10.2, 8.15, 2.04], ["Al", 8.18, 10.23, 6.13], ["Al", 10.21, 16.35, -6.12], ["Al", 10.22, 10.22, 4.08], ["Al", 8.17, 14.31, -6.13], ["Al", 10.21, 12.26, -6.12], ["Al", 10.2, 14.29, -8.16], ["Al", 8.17, 14.32, -2.05], ["Al", 10.21, 12.29, -2.05], ["Al", 10.21, 14.31, -4.08], ["Al", 8.16, 14.33, 2.05], ["Al", 10.2, 12.3, 2.04], ["Al", 10.2, 14.33, -0.01], ["Al", 8.17, 2.05, -2.04], ["Al", 10.21, 12.27, 6.13], ["Al", 10.2, 14.33, 4.09], ["Al", 8.18, 18.4, -2.05], ["Al", 10.21, 16.36, -2.05], ["Al", 10.21, 18.4, -4.09], ["Al", 8.17, 6.14, -6.13], ["Al", 10.21, 4.1, -6.13], ["Al", 10.21, 6.14, -8.17], ["Al", 12.26, 10.22, -10.21], ["Al", 14.3, 8.18, -10.21], ["Al", 14.3, 2.05, 0.0], ["Al", 12.25, 6.11, -2.05], ["Al", 14.3, 4.08, -2.04], ["Al", 14.3, 6.13, -4.08], ["Al", 12.25, 6.1, 2.05], ["Al", 14.3, 4.07, 2.05], ["Al", 14.3, 6.1, 0.0], ["Al", 12.25, 10.21, -6.13], ["Al", 14.29, 8.17, -6.13], ["Al", 14.3, 10.21, -8.17], ["Al", 12.26, 10.22, -2.04], ["Al", 14.3, 8.14, -2.05], ["Al", 14.28, 10.2, -4.08], ["Al", 12.22, 10.22, 2.05], ["Al", 14.3, 8.12, 2.06], ["Al", 12.23, 10.23, 6.12], ["Al", 14.28, 16.35, -6.15], ["Al", 12.25, 14.3, -6.12], ["Al", 14.29, 12.25, -6.14], ["Al", 14.3, 14.3, -8.16], ["Al", 12.26, 14.33, -2.06], ["Al", 14.3, 12.27, -2.05], ["Al", 14.31, 14.31, -4.11], ["Al", 12.25, 14.34, 2.05], ["Al", 14.29, 12.32, 2.06], ["Al", 14.3, 14.34, 0.02], ["Al", 12.25, 2.06, -2.04], ["Al", 14.3, 12.3, 6.12], ["Al", 14.3, 14.31, 4.09], ["Al", 12.25, 18.41, -2.05], ["Al", 14.29, 16.4, -2.04], ["Al", 14.28, 18.43, -4.1], ["Al", 12.25, 6.13, -6.13], ["Al", 14.29, 4.11, -6.12], ["Al", 14.29, 6.14, -8.17], ["Sc", 0.0, 0.0, 0.0], ["Sc", 0.0, 4.09, -4.09], ["Sc", 0.01, 4.09, 0.0], ["Sc", 16.34, 8.17, -8.17], ["Sc", 0.0, 8.18, -4.09], ["Sc", 0.0, 8.09, 0.0], ["Sc", 0.04, 8.13, 4.1], ["Sc", 16.34, 12.25, -8.16], ["Sc", 16.31, 12.19, -4.13], ["Sc", 0.0, 12.31, 0.04], ["Sc", 0.04, 12.32, 4.09], ["Sc", 16.31, 16.44, -4.13], ["Sc", 0.0, 16.4, 0.04], ["Sc", 4.09, 0.01, 0.0], ["Sc", 4.1, 4.09, -4.08], ["Sc", 4.09, 4.08, 0.0], ["Sc", 4.09, 8.18, -8.17], ["Sc", 4.09, 8.17, -4.09], ["Sc", 4.14, 8.13, 0.0], ["Sc", 4.1, 8.18, 4.09], ["Sc", 4.1, 12.25, -8.17], ["Sc", 4.13, 12.22, -4.09], ["Sc", 4.14, 12.3, 0.0], ["Sc", 4.1, 12.27, 4.09], ["Sc", 4.13, 16.4, -4.09], ["Sc", 4.1, 16.37, 0.0], ["Sc", 8.17, 0.0, 0.0], ["Sc", 8.17, 4.09, -4.09], ["Sc", 8.17, 4.08, 0.0], ["Sc", 8.18, 8.18, -8.17], ["Sc", 8.17, 8.17, -4.09], ["Sc", 8.13, 8.13, 0.0], ["Sc", 8.18, 8.17, 4.09], ["Sc", 8.17, 12.25, -8.16], ["Sc", 8.17, 12.27, -4.09], ["Sc", 8.13, 12.31, 0.0], ["Sc", 8.17, 12.27, 4.09], ["Sc", 8.17, 16.36, -4.09], ["Sc", 8.17, 16.36, 0.0], ["Sc", 12.25, 0.01, 0.0], ["Sc", 12.25, 4.09, -4.08], ["Sc", 12.25, 4.09, 0.0], ["Sc", 12.25, 8.18, -8.17], ["Sc", 12.25, 8.17, -4.09], ["Sc", 12.25, 8.09, 0.0], ["Sc", 12.21, 8.13, 4.09], ["Sc", 12.25, 12.26, -8.17], ["Sc", 12.25, 12.26, -4.09], ["Sc", 12.25, 12.35, 0.0], ["Sc", 12.21, 12.32, 4.09], ["Sc", 12.25, 16.36, -4.09], ["Sc", 12.25, 16.36, 0.0]]}, "notes_on_the_results": {"doubts": ["In r²SCAN, PBEsol and LDA a higher range of η moves the value by over 20%."]}, "run_times": ["relaxations with the learned potential PET-MAD, and not DFT, 4 runs (208 atoms): 27 to 47 s each on 4 vCPUs (AMD EPYC, Intel Xeon).", "PBEsol relaxation, in VASP, 4 runs (208 atoms): 578 to 1,813 s each on 32 vCPUs (AMD EPYC).", "r²SCAN single point with optical matrix elements, in VASP, 6 runs (208 atoms): 1,594 to 3,644 s each on 32 vCPUs (AMD EPYC, Intel Xeon).", "PBEsol single point with optical matrix elements, in VASP, 6 runs (208 atoms): 928 to 2,135 s each on 32 vCPUs (AMD EPYC, Intel Xeon).", "LDA single point with optical matrix elements, in VASP, 6 runs (208 atoms): 1,237 to 2,378 s each on 32 vCPUs (AMD EPYC, Intel Xeon)."]}